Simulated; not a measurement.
{"formula": "RbAcAu2Sb2", "space_group": "P-3m1", "property": "plasma frequency and Fermi velocity", "method": {"name": "r²SCAN+rVV10", "program": "The DFT code and BoltzTraP2 26.3.1", "known_error": "In our tests on 28 metals, its plasma frequencies missed the measured ones by 13% in the median and were mostly too high, most of all in the magnets Fe and FeSn, at 1.7 and 2.6 times the measured."}, "caution": "Some of these results are doubtful; see the notes after them.", "values": {"plasma_frequency_eV": null, "rms_fermi_velocity_1e5_m_per_s": null, "resistivity_times_mean_free_path_1e-16_ohm_m2": null}, "structure": {"cell": {"a": 4.728, "c": 9.601}, "sites": [["Rb", "1a", 0, 0, 0], ["Ac", "1b", 0, 0, 0.5], ["Au", "2d", "1/3", "2/3", 0.2888], ["Sb", "2d", "1/3", "2/3", 0.7294]], "relaxed_in": "r²SCAN+rVV10", "starting_structure": "a calculated one from the Alexandria database"}, "ground_state": {"method": "r²SCAN+rVV10", "program": "dft", "energy_above_hull_meV_per_atom": 0, "magnetic_order": "none"}, "notes_on_the_results": {"notes": ["BoltzTraP2 interpolated the bands from 13742 irreducible k-points. The sums over the Fermi surface are at 300 K, without spin–orbit coupling. The plasma frequency is Drude's, unscreened. All electrons are taken to have one mean free path λ, which isn't calculated. Correlations that make electrons heavier are left out. The figures below failed a check, so they are only a guide, and aren't given as values.", "The plasma frequency is 1.95 eV in the ab plane and 0.19 along c, with a root mean square of 1.59. The root-mean-square velocity is 4.18 × 10⁵ m/s. On their own k-mesh, these sums have 0.17 states per eV and atom at the Fermi level.", "The resistivity times λ is 65.2 × 10⁻¹⁶ Ω m² in the ab plane and 2900 along c, with a harmonic mean of 96.7. A product of over 999 isn't given as a value, since it is only rough, and the k-mesh's noise can make it far too low.", "These figures aren't settled: between the two densest k-meshes that were used, the lowest, the middle and the highest plasma frequency differ by 0.01, 0.15 and 0.15 eV, and their root mean square by 7%.", "A plasma frequency under 0.2 eV may be mostly the k-mesh's noise."]}, "run_times": {"this_property": ["r²SCAN+rVV10 single point with band energies (6 atoms, 300 k-points, bands at 54 k-points): 43 s on 4 vCPUs (Intel Xeon).", "r²SCAN+rVV10 single point with band energies, 22 runs (6 atoms, 300 k-points): from 22 s (bands at 136 k-points) to 2.4 min (bands at 1,738 k-points) on 16 vCPUs, summing to 26 min.", "BoltzTraP2, band interpolation and Boltzmann transport, 5 runs (6 atoms, 6 bands): from 2 s (54 irreducible k-points) to 31 s (2,430 irreducible k-points) on 4 vCPUs (AMD EPYC), summing to 44 s.", "BoltzTraP2, band interpolation and Boltzmann transport, 2 runs (6 atoms, 6 bands): 2.9 min (6,953 irreducible k-points) and 13 min (13,742 irreducible k-points) on 32 vCPUs (Intel Xeon).", "Together these used 16 vCPU-hours."]}}